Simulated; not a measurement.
{"fragment": "CHOH", "formula": "CH2O", "covered_by": "(EtCp)*, 2 in the cell, or 1.2 a nm²", "abbreviations": {"EtCp": "ethylcyclopentadienyl, C7H9"}, "face": "Ir(111)", "about": "Part of a network of reactions for the thermal atomic layer deposition of Ir on itself. The slab was cut from the crystal at rev-vdW-DF2's lattice (a = 3.859 Å), and is 11.1 Å thick, with its lowest 67% of atoms held. In rev-vdW-DF2's tests of this slab with Cl, CO and an adatom, a finer k-mesh than the energies' moved an energy of adsorption by up to 0.02 eV (1.0%), a wider cell (where the site was the same) by 0.05 eV (2.3%), and more held layers by 0.06 eV (2.9%), where the percentages are of those energies' mean size.", "method": "Plane-wave PAW DFT in our DFT code. rev-vdW-DF2 made the structures and vibrations, from starts that learned potentials proposed, and r²SCAN+rVV10, optB88-vdW and RPBE are single points on those structures. optB88-vdW is close kin to rev-vdW-DF2, so their agreement shows little. RPBE has no dispersion, so it binds large fragments too weakly, to the slab and to each other. A star marks what is adsorbed. Energies are electronic, with no zero-point energy unless they say so. PET-MAD ran with D3 dispersion. The slab is Ir150, with its lowest 100 atoms held, in a cell of 1.61 nm² by 30 Å, with a dipole correction. Its k-mesh is 2×2 shifted for structures and 3×3 shifted for energies, which are extrapolated from a Gaussian smearing of 0.2 eV. Each energy had a search for lower electronic states. rev-vdW-DF2's also tested for a magnet, and the other methods have spin only where it found one. In a bond or a structure the slab's atoms are marked (s) and the layer's (l), and z is from the slab's highest atom under the layer alone. Atoms count as bonded within 1.22 times the sum of their covalent radii plus 0.1 Å, and hollows of different stacking aren't told apart. Wavenumbers are with the slab held still, so by the reduced mass the stretch of a bond to one of its atoms is too low, by up to about half where that atom is much the lighter. The layer is held still too, so the stretch of a heavy atom's bond to one of its light atoms can be several times too low. The layer's copies are spectators, and whatever the equation names is added to them. Every structure has that same count, which stay whole on the slab but are arranged anew, and its energy is taken against the layer alone, as its own search arranged it, which needn't be the lowest way. What is added can squeeze the spectators into the rest of a small cell, which can cost more than on a wide face at this coverage. Only a metal atom that is added, bare or in a complex, may bond to spectators, and not if one of its ligands is their like. Any other bond to one counts as another species, and so as another step. Whether such a layer would form, or last at a process's temperature, isn't tested here.", "the_layer_alone_in_rev-vdW-DF2": {"copies_by_their_bonds": {"C to 1 Ir (×5)": 2}}, "known_errors": ["Against 9 binding energies of H, O and small molecules on Ru, Rh and Ir, derived from measurements, the mean absolute error was 0.33 eV (29% of the mean size) in rev-vdW-DF2, 0.49 (43%) in r²SCAN+rVV10, 0.33 (29%) in optB88-vdW and 0.29 (25%) in RPBE. In rev-vdW-DF2, all of them were too strong. RPBE's error is mostly that of NH₃ and two alkanes, which it binds too weakly or not at all. In rev-vdW-DF2, 7 differences between them of over 0.2 eV (0.61 on average) were 25% off, and 100% had the right sign. So rev-vdW-DF2 missed our pass mark (0.2 eV and 25%, with differences under 50% off and 85% right in sign). Trends between faces are barely tested. No measured case had a halogen, a precursor or a large ligand, or was on Mo or a compound.", "That check is of clean faces. Among spectators only two values were checked, water's binding among O on Ru and CO's barrier to burning among O on Rh (with 0.44 of a layer, against the measured 0.5), and the mean absolute error was 0.18 eV (20% of the mean size) in rev-vdW-DF2, 0.33 (37%) in r²SCAN+rVV10, 0.18 (21%) in optB88-vdW and 0.27 (30%) in RPBE. These are too few for a pass.", "A lower arrangement may exist. A fragment that is no step's reactant has seldom had such a start.", "Of 161 random states and tops on covered faces, a search twice as long from another seed found one lower by over 0.1 eV for 29 (18%), by 1.12 eV at most, and only a higher one for 25. It found one for 1 of the 2 that had none.", "In 14 random cases with no spin in the narrower cells, VASP's r²SCAN+rVV10 gave the saddles' heights over their two ends within 0.008 eV of this program's on average (1.0% of their mean size), and 0.04 eV at worst."], "search": "The learned potential PET-MAD relaxed 73 starts, and then 32 changes to the lowest. Some were set aside, as it bonded to a spectator (4 starts); it broke up (3 starts). Another learned potential relaxed the lowest again. DFT relaxed 4 of the proposed structures.", "reaction": "CH4(g) + H2O(g) → CHOH* + 2 H2(g)", "its_energy_eV": {"covered": {"rev-vdW-DF2": 1.05, "r²SCAN+rVV10": 1.11, "optB88-vdW": 1.02, "RPBE": 1.69, "range": "0.67 eV, 55% of their mean size (0.09 eV without RPBE)", "signs": "agree"}, "clean": {"rev-vdW-DF2": 0.93, "r²SCAN+rVV10": 0.97, "optB88-vdW": 0.92, "RPBE": 1.55}}, "rise_from_the_clean_face_eV": {"rev-vdW-DF2": 0.12, "r²SCAN+rVV10": 0.14, "optB88-vdW": 0.11, "RPBE": 0.14, "range": "0.03 eV, 24% of their mean size (0.03 eV without RPBE)", "signs": "agree"}, "in_rev-vdW-DF2": {"bonded": "C to 1 Ir", "bonded_on_the_clean_face": "C to 1 Ir", "bonds_to_the_slab_Å": {"C1–Ir(s)": [1.9]}, "own_bonds_Å": {"C1–H2": 1.1, "C1–O3": 1.32, "O3–H4": 1.0}, "bader_charge_e": 0.06, "bader_charges_e": {"C1": 0.53, "H2": 0.06, "O3": -1.09, "H4": 0.55}, "work_function_eV": {"the_layer_alone": 4.25, "with_it": 4.16}, "wavenumbers_cm-1": "34 99 123 335 642 659 909 1179 1239 1382 2973 3188", "to_the_nearest_spectators_Å": ["O3–H(l) 3.97", "C1–H(l) 4.28"], "structure_Å": "C1 0.00 0.00 1.91; H2 -0.82 -0.39 2.54; O3 0.96 0.48 2.68; H4 1.68 0.82 2.09; Ir(s) -0.04 -0.04 0.01; H(l) 2.09 4.14 3.70; H(l) 1.08 -4.11 2.42"}, "notes": ["Some of the clean face's values are from a cell of another width."], "run_times": ["a search for a fragment's layers with the learned potential PET-MAD (262 atoms): 4,219 s on 16 vCPUs (AMD EPYC).", "anneals by molecular dynamics, and relaxations with a learned potential, and not DFT (182 atoms): 118 s on one shared H100.", "relaxations with a learned potential, and not DFT, 2 runs (182 to 186 atoms): 1 to 2 s each on one shared H100.", "rev-vdW-DF2 relaxation of a slab in our DFT code, 8 runs (182 to 186 atoms): 264 to 1,120 s each on 16 vCPUs (AMD EPYC, Intel Xeon).", "a run of our DFT code that needed more memory, 3 runs (182 to 186 atoms): 237 to 711 s each on 16 vCPUs (AMD EPYC, Intel Xeon).", "rev-vdW-DF2 single point on a slab in our DFT code, with a search for lower electronic states, 3 runs (182 to 186 atoms): 706 to 2,561 s each on 32 vCPUs (AMD EPYC, Intel Xeon).", "a search for a fragment's poses with the learned potential PET-MAD (154 atoms): 372 s on 16 vCPUs (Intel Xeon).", "a search for a fragment's poses among spectators with the learned potential PET-MAD (186 atoms): 697 s on 16 vCPUs (AMD EPYC).", "r²SCAN+rVV10 single point on a slab in our DFT code, with a search for lower electronic states, 2 runs (182 to 186 atoms): 716 to 803 s each on 16 vCPUs (AMD EPYC).", "optB88-vdW single point on a slab in our DFT code, with a search for lower electronic states, 2 runs (182 to 186 atoms): 259 to 929 s each on 16 vCPUs (AMD EPYC, Intel Xeon).", "RPBE single point on a slab in our DFT code, with a search for lower electronic states, 2 runs (182 to 186 atoms): 271 to 358 s each on 16 vCPUs (AMD EPYC, Intel Xeon).", "rev-vdW-DF2 single point on a slab in our DFT code, with a search for lower electronic states (182 atoms): 318 s on 16 vCPUs (Intel Xeon).", "rev-vdW-DF2 force constants of an adsorbate by finite differences in our DFT code (186 atoms): 1,346 s on 16 vCPUs (AMD EPYC)."]}